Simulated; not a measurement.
{"formula": "Na6(SO4)2ClF", "space_group": "Fm-3m", "property": "electric field gradients and quadrupole couplings", "method": {"name": "r²SCAN", "program": "dft", "known_error": "In our tests on 74 crystals, 83 quadrupole couplings of various elements lay typically 10% from the measured ones, and within 25% four times in five, though small ones can be far off."}, "notes": ["The gradients are for atoms at rest. Vzz is the tensor's principal value of largest size. A coupling is the size of eQVzz/h, for the isotope's tabulated quadrupole moment Q (Stone, IAEA, INDC(NDS)-0833, 2021).", "The remaining notes are on the crystal's structure and ground state.", "The gap in r²SCAN is typically 20 to 30% too narrow, by our tests."], "structure": {"cell": {"a": 10.037}, "sites": [["Na", "24e", 0.2782, 0, 0], ["S", "8c", 0.25, 0.25, 0.25], ["Cl", "4a", 0, 0, 0], ["O", "32f", 0.3353, 0.3353, 0.3353], ["F", "4b", 0.5, 0.5, 0.5]], "relaxed_in": "r²SCAN", "starting_structure": "a measured one from the Crystallography Open Database"}, "values": {"sites": {"Na": {"Vzz_1e21_V_per_m2": -0.166, "asymmetry": 0.0, "Vzz_axis": "along ⟨100⟩ (towards a neighbouring F)", "isotope": "23Na", "quadrupole_coupling_size_MHz": 0.418, "highest_NQR_line_MHz": 0.209}, "S": {"Vzz_1e21_V_per_m2": 0.0}, "Cl": {"Vzz_1e21_V_per_m2": 0.0}, "O": {"Vzz_1e21_V_per_m2": 13.5, "asymmetry": 0.0, "isotope": "17O", "quadrupole_coupling_size_MHz": 8.36, "highest_NQR_line_MHz": 2.51}, "F": {"Vzz_1e21_V_per_m2": 0.0}}}, "ground_state": {"method": "r²SCAN", "program": "dft", "energy_above_hull_meV_per_atom": 0, "magnetic_order": "none"}, "notes_on_the_results": {"notes": ["Among the atoms of Na, Vzz lies along 3 different directions."]}, "run_times": {"this_property": ["r²SCAN single point with electric field gradients (18 atoms, 6×6×6 k-mesh): 7 s on 4 vCPUs (AMD EPYC)."]}}